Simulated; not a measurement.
{"formula": "Rb2CuCl4", "space_group": "Cmce", "property": "relaxed structure and ground state", "method": {"name": "BEEF-vdW", "program": "VASP 6.6.1", "in_general": "The crystal is relaxed with density functional theory in VASP, a plane-wave PAW code, using BEEF-vdW, a nonlocal van der Waals functional that was trained on molecules, solids and surfaces, with spin. DFT starts from a learned potential's guess (PET-MAD or PET-OMat) where that lies near the starting structure, and from the starting structure too where the guess goes far. A few collinear magnetic orders are tried wherever a moment survives, and the relaxation keeps the starting symmetry unless such an order lowers it. All this is at 0 K, for perfectly ordered crystals, without zero-point energy, spin–orbit coupling or a Hubbard U. VASP gives the energies, forces and stresses, and our own optimiser moves the atoms and the cell, with the stress corrected for the finite cutoff."}, "values": {"volume_Å3_per_atom": 31.16, "density_g_per_cm3": 2.86, "formation_energy_eV_per_atom": -1.507, "band_gap_eV": 0.43, "least_direct_gap_eV": 1.11, "magnetic_order": "ferromagnetic", "net_spin_moment_μB_per_formula_unit": 1.0, "largest_atomic_spin_moment_μB": 0.51}, "structure": {"cell": {"a": 16.006, "b": 7.384, "c": 7.382}, "sites": [["Rb", "8d", 0.3615, 0, 0], ["Cu", "4a", 0, 0, 0], ["Cl", "8d", 0.1519, 0, 0], ["Cl", "8f", 0, 0.2187, 0.2186]], "relaxed_in": "BEEF-vdW", "starting_structure": "a measured one from the Crystallography Open Database", "before_relaxation": {"space_group": "Cmce", "cell": {"a": 15.534, "b": 7.197, "c": 7.187}, "sites": [["Rb", "8d", 0.3584, 0, 0], ["Cu", "4a", 0, 0, 0], ["Cl", "8d", 0.1496, 0, 0], ["Cl", "8f", 0, 0.234, 0.232]]}}, "measured": ["Measured at an unlisted temperature: a = 15.534 Å, b = 7.197 Å and c = 7.187 Å (Witteveen et al., Materials Research Bulletin 9, 345, 1974; COD 1528214). The relaxed volume is 8.6% larger. In the measured cell, the relaxed fractional coordinates put every atom within 0.15 Å of its measured place."], "notes_on_the_results": {"notes": ["Relaxed Rb₂CuCl₄: space group Cmce, 14 atoms in the primitive cell, 31.16 Å³ per atom, 2.86 g/cm³", "Neighbours: Rb has 9 Cl (1 at 3.35, 4 at 3.44 and 4 at 3.70 Å). Cu has 6 Cl (2 at 2.28, 2 at 2.43 and 2 at 2.94 Å) [CuCl₆ octahedron, uneven bonds]. Cl1 has 1 Cu at 2.43 Å and 5 Rb (1 at 3.35 and 4 at 3.70 Å). Cl2 has 2 Cu at 2.28 and 2.94 Å (180° apart) and 4 Rb at 3.44 Å.", "Formation energy: −1.507 eV per atom, from bcc Rb (space group Im-3m), fcc Cu (space group Fm-3m) and Cl₂ molecules.", "Magnetism: undecided, since the lowest states are too close to rank with confidence. One has opposed spins and no net moment, and the results here are for another, which is ferromagnetic, with a net moment of 1.00 μB per formula unit (μ₀M = 0.053 T). The pairs that Cl bridges at over 140° are Cu–Cl–Cu at 5.22 Å (180°). The moments within atomic spheres, whose radii are about 0.4 of each atom's shortest bond and so grow with it, are Cu 0.51, Cl1 0.11, Cl2 0.09 μB.", "No state is clearly lower than this one, of those found from nine collinear starts. On the structure relaxed from parallel spins, rougher runs with fewer k-points give the states these energies in meV per Cu, by the share of Cu–Cu pairs that are opposed: parallel, 0; none at 5.22 Å, none at 7.38 Å and all at 8.81 Å, +0.5; half at 5.22 Å, half at 7.38 Å and half at 8.81 Å, +3.4; half at 5.22 Å, half at 7.38 Å and all at 8.81 Å, +3.7; all at 5.22 Å, none at 7.38 Å and all at 8.81 Å, +10.8. With the full k-points, and relaxed only where that promised a gain, the best other state lies 0.7 meV per Cu lower. That is within these runs' error, and here parallel spins are shown. In the rougher runs, an opposed order at +3.4 meV per Cu has a gap in BEEF-vdW that is 0.18 eV wider than parallel spins'. The list leaves out further states, from +6.1 up.", "Band gap (BEEF-vdW): 0.43 eV, from the top of the valence bands at the zone-boundary point k = (1, 0, 0) in the majority spin to the bottom of the conduction bands at a point near k = (0.01, 0.56, 0) in the other. The least direct gap within one spin is 1.11 eV, at a point near k = (0.99, 0.39, 0). Here k is in the reciprocal axes of the conventional cell."]}, "run_times": {"this_calculation": ["VASP, BEEF-vdW single point, 10 runs (14 atoms): from 75 s (16 k-points, spin-polarised, light settings) to 5.2 min (48 k-points, spin-polarised) on 16 vCPUs, summing to 25 min.", "VASP, BEEF-vdW single point, 8 runs (spin-polarised): from 3.7 min (28 atoms, 12 k-points, light settings) to 48 min (28 atoms, 24 k-points) on 32 vCPUs (AMD EPYC), summing to 1.8 h.", "The learned potential PET-OMat, finite-difference Hessian to precondition DFT's relaxation (14 atoms): 12 s on 4 vCPUs (AMD EPYC).", "VASP, BEEF-vdW relaxation (14 atoms, 75 k-points, spin-polarised, 8 steps): 34 min on 16 vCPUs (Intel Xeon).", "VASP, BEEF-vdW single point with band energies (14 atoms, 48 k-points, bands at 118 k-points, spin-polarised): 13 min on 16 vCPUs (AMD EPYC).", "Together these used 78 vCPU-hours."]}}